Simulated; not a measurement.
{"formula": "V3Rh", "space_group": "Cmcm", "property": "electric field gradients and quadrupole couplings", "method": {"name": "r²SCAN", "program": "dft", "known_error": "In our tests on 74 crystals, 83 quadrupole couplings of various elements lay typically 10% from the measured ones, and within 25% four times in five, though small ones can be far off."}, "notes": ["The gradients are for atoms at rest. Vzz is the tensor's principal value of largest size. A coupling is the size of eQVzz/h, for the isotope's tabulated quadrupole moment Q (Stone, IAEA, INDC(NDS)-0833, 2021). A site's number counts its element's sites in the structure's order."], "caution": "Some of these results are doubtful; see the notes after them.", "structure": {"cell": {"a": 5.988, "b": 8.464, "c": 4.169}, "sites": [["V", "4c", 0, 0.126, 0.25], ["V", "8g", 0.2392, 0.8767, 0.25], ["Rh", "4c", 0, 0.6223, 0.25]], "relaxed_in": "r²SCAN", "starting_structure": "a calculated one from the Open Quantum Materials Database"}, "values": {"sites": {"V1": {"Vzz_1e21_V_per_m2": 1.8, "asymmetry": 0.47, "Vzz_axis": "along a", "isotope": "51V", "quadrupole_coupling_size_MHz": 2.26, "highest_NQR_line_MHz": 0.473}, "V2": {"Vzz_1e21_V_per_m2": -0.26, "asymmetry": 0.73, "Vzz_axis": "along c", "isotope": "51V", "quadrupole_coupling_size_MHz": 0.325, "highest_NQR_line_MHz": 0.066}, "Rh": {"Vzz_1e21_V_per_m2": -3.56, "asymmetry": 0.49}}}, "ground_state": {"method": "r²SCAN", "program": "dft", "energy_above_hull_meV_per_atom": 66, "magnetic_order": "none"}, "notes_on_the_results": {"notes": ["By Löwdin's projections, V1's d orbitals hold 4.10 electrons, and dxy + dx²−y² − (dxz + dyz)/2 − dz² is 0.00, with z along the axis of Vzz; V2's d orbitals hold 3.91 electrons, and dxy + dx²−y² − (dxz + dyz)/2 − dz² is −0.02, with z along the axis of Vzz. These counts move charge from anions to cations, so they compare only between sites with like neighbours, and to about 0.03 electron. A positive imbalance makes Vzz more positive, but uneven p orbitals, which aren't counted, often outweigh it.", "At Rh, a coarser mesh of k-points may change the gradient by up to a quarter, or by 0.04 × 10²¹ V/m² where it is small.", "The remaining notes are on the crystal's structure and ground state.", "The crystal lies 66 meV per atom above another structure of this formula, a measured one (COD 1538188) in space group Pm-3n."]}, "run_times": {"this_property": ["r²SCAN single point with electric field gradients, 2 runs (8 atoms): 16 s (1,872 k-points) and 30 s (3,920 k-points) on 16 vCPUs (Intel Xeon).", "r²SCAN single point (8 atoms, 900 k-points): 43 s on 4 vCPUs (Intel Xeon).", "Together these used 15 vCPU-minutes."]}}